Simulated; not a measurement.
{"formula": "Sr3LuRhO6", "space_group": "R-3c", "property": "band gap", "method": {"name": "HSE06, without phonons or spin–orbit coupling, but for the values that name the coupling", "program": "dft", "known_error": "In our tests on 13 compounds of Ru, Rh or Os without moments, to which it gave under 2.3 eV, HSE06's gap was always wider than the measured one, by 0.35 eV on average."}, "notes": ["If this gap lies between the filled and the empty d levels of Rh, excitations within that shell can absorb light far below it.", "HSE06's band edges were sought on its k-mesh, at points where the ground state's bands lie at or near their edges, and where its own levels pointed to a narrower gap. So a place that symmetry doesn't fix is usually taken from those bands, and is only rough.", "Coordinates of k are in the reciprocal axes of the conventional cell."], "structure": {"cell": {"a": 9.742, "c": 11.246}, "sites": [["Sr", "18e", 0.3694, 0, 0.25], ["Lu", "6a", 0, 0, 0.25], ["Rh", "6b", 0, 0, 0], ["O", "36f", 0.0214, 0.1768, 0.3853]], "relaxed_in": "r²SCAN", "starting_structure": "a guess, made by putting other elements into another crystal's structure, and relaxing or resizing it with learned potentials"}, "values": {"band_gap_eV": 4.08, "gap_type": "indirect", "valence_top_at": "Γ", "conduction_bottom_at": "near k = (0.46, 0, 0.22)", "least_direct_gap_eV": 4.14, "least_direct_gap_at": "Γ", "band_gap_with_spin_orbit_eV": 4.08}, "ground_state": {"method": "r²SCAN", "program": "dft", "energy_above_hull_meV_per_atom": 0, "band_gap_eV": 2.61, "magnetic_order": "none"}, "notes_on_the_results": {"notes": ["Spin–orbit coupling doesn't change the gap in r²SCAN on this structure, and so is taken not to change HSE06's."]}, "run_times": {"this_property": ["HSE06 single point with band energies (22 atoms, 32 k-points, bands at 2 k-points): 62 s on 16 vCPUs (Intel Xeon).", "r²SCAN+SOC single point with band energies (22 atoms, 32 k-points, with a search for the band edges over many further k-points): 19 s on 16 vCPUs (Intel Xeon).", "Together these used 22 vCPU-minutes.", "Of these, the runs added for a study of the band edges with spin–orbit coupling (methods run: r²SCAN+SOC) used 5.1 vCPU-minutes.", "A calculation may also rest on runs that weren't added for it."]}}